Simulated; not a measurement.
{"formula": "Pd7SnBi2As2", "space_group": "I4/mmm", "property": "Mössbauer parameters", "of": {"nucleus": "119Sn"}, "method": {"name": "r²SCAN", "program": "dft", "known_error": "In our tests its isomer shifts missed 27 measured ones by 0.12 mm/s on average, and its splittings were typically a quarter off, and too large for tin(II)."}, "notes": ["The parameters are for atoms at rest. Velocities are for the γ ray of 23.87 keV. The splitting has the sign of eQVzz, for the excited level's tabulated quadrupole moment Q of −132 mb (Stone, IAEA, INDC(NDS)-0833, 2021).", "The isomer shift is against CaSnO₃ or SnO₂, from the density at the nucleus by a straight line that is fitted to the measured shifts of 27 sites. How well it ranks similar crystals hasn't been tested.", "Spin–orbit coupling is left out, which can move the gradients at and beside Sn and Bi. In our tests it moved some heavy elements' by next to nothing, and Bi's in Bi₂Se₃ by over half."], "caution": "The crystal's structure or ground state is in some doubt; see the notes after the results.", "values": {"sites": {"Sn": {"isomer_shift_mm_per_s": 1.66, "quadrupole_splitting_mm_per_s": -0.14, "Vzz_1e21_V_per_m2": 1.73, "asymmetry": 0.09, "Vzz_axis": "along c"}}}, "structure": {"cell": {"a": 3.962, "c": 30.426}, "sites": [["Pd", "2a", 0, 0, 0], ["Pd", "4e", 0, 0, 0.1956], ["Pd", "8g", 0, 0.5, 0.0679], ["Sn", "2b", 0, 0, 0.5], ["Bi", "4e", 0, 0, 0.2877], ["As", "4e", 0, 0, 0.1157]], "relaxed_in": "r²SCAN", "starting_structure": "a calculated one from the Alexandria database"}, "ground_state": {"method": "r²SCAN", "program": "dft", "energy_above_hull_meV_per_atom": 34, "magnetic_order": "none"}, "notes_on_the_results": {"notes": ["At Sn, a coarser mesh of k-points changes the quadrupole splitting by 0.01 mm/s.", "By Löwdin's projections, Sn's valence shell holds 1.43 s and 2.64 p electrons, of which the p orbital along the axis of Vzz holds 0.90 electrons, and the two across it 0.87 each on average. These counts move charge from anions to cations, so they compare only between sites with like neighbours, and to about 0.03 electron. In our tests an imbalance of under 0.2 electron followed the gradient poorly. In a few test crystals an s electron was worth about +3.6 mm/s of shift, and a p electron −0.4.", "The remaining notes are on the crystal's structure and ground state.", "The crystal's relaxation moved far from the starting structure.", "The crystal's relaxation began in space group C2/m with 12 atoms in the primitive cell, and ended within 0.03 Å of the higher symmetry of space group I4/mmm."]}, "run_times": {"this_property": ["r²SCAN single point with electric field gradients, 2 runs (12 atoms): 25 s (405 k-points) and 52 s (864 k-points) on 16 vCPUs (Intel Xeon).", "r²SCAN single point (12 atoms, 405 k-points): 42 s on 16 vCPUs (Intel Xeon).", "Together these used 32 vCPU-minutes."]}}